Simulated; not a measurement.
{"formula": "ZnBeSi2N4", "space_group": "I-4", "property": "point defect", "of": {"defect": "P on Si's site", "site": ["Si", "2b", 0, 0, 0.5]}, "method": {"name": "HSE06 supercell at one k-point, with the atoms held where r²SCAN left them after a search in PBEsol, and corrected for its size", "program": "VASP 6.6.1, with our DFT code for the band gap and the permittivities, and pydefect 0.10.1 for the correction"}, "notes": ["Charges from +1 to −1 were calculated, in a supercell of 96 atoms whose images lie 9.9 Å apart. There, at one mean-value k-point, away from Γ, VASP relaxed eleven defect structures with PBEsol, and then, with r²SCAN, the best at each charge that the defect held. A relaxation stops, often at its first step in the second functional, once it is predicted to gain under 4 meV more in the first or 8 meV in the second, and that gain is counted. One that runs out of steps may have up to 50 meV left. The size correction (after Kumagai and Oba) uses a static permittivity of 8.7 to 9.1 by axis. Of two sites it is on the one that is lowest at a charge of +1, by 0.20 eV in PBEsol. Its other charges were started only there, and on another site its levels may differ.", "Only the nearest neighbours are listed, so longer bonds may be left out.", "The remaining notes are on the crystal's structure and ground state.", "The gap in r²SCAN is typically 20 to 30% too narrow, by our tests."], "caution": "Some of these results are doubtful; see the notes after them.", "values": {"host_band_gap_eV": 4.79, "stable_charges": [1, 0], "transition_levels": [{"charges": "+1/0", "above_valence_band_eV": 4.71, "below_conduction_band_eV": 0.07, "kind": "shallow donor"}]}, "structure": {"cell": {"a": 4.24, "c": 8.256}, "sites": [["Zn", "2a", 0, 0, 0], ["Be", "2c", 0, 0.5, 0.25], ["Si", "2b", 0, 0, 0.5], ["Si", "2d", 0, 0.5, 0.75], ["N", "8g", 0.219, 0.2311, 0.6336]], "relaxed_in": "r²SCAN", "starting_structure": "a calculated one from the Open Quantum Materials Database"}, "ground_state": {"method": "r²SCAN", "program": "our DFT code", "energy_above_hull_meV_per_atom": 51, "magnetic_order": "none"}, "notes_on_the_results": {"notes": ["VASP then ran HSE06 on two of the defect's structures and on the perfect cell, with the atoms held. Those are the states that were stable in r²SCAN or might become so, and the hybrid hasn't tested any other charge. The valence-band top is the perfect cell's highest level, moved by r²SCAN's step from its k-point to the true top, and the gap of 4.8 eV is HSE06's by our DFT code.", "As the Fermi level rises through the gap, the defect's charge goes from +1 to 0. (+1/0) is shallow: no deeper state of its electron was found, and a hydrogen-like model with a calculated band mass of 0.44 free-electron masses binds it by roughly 0.075 eV. No negative state was found to be stable in the gap.", "Counting from the valence-band top, the study from r²SCAN's energies, in the same gap, has (+1/0) shallow, about 0.075 eV from the conduction-band bottom by a hydrogen-like model.", "At a charge of +1, it has 4 N at 1.66 Å, where Si had 4 N at 1.74 Å.", "In HSE06 some of the charge is in a band at a charge of 0, so that state is left out.", "These further numbers aren't settled. A state at a charge of 0 isn't counted, since some of the charge is in a band. If it is counted, then by HSE06's own states, at +1 and 0, (+1/0) lies 0.37 eV inside the conduction band. The energy of so spread an electron depends on the cell. At its one k-point, the perfect crystal's lowest empty level lies 0.79 eV above the conduction-band bottom, and the electron gains up to 0.15 eV by exchange with itself.", "A shallow level's depth isn't the hybrid's own, since the model takes its mass and permittivity from the study in r²SCAN. HSE06 often makes so wide a gap too narrow, by a few tenths of an eV or, in the widest, by over 2 eV, so levels may lie further from one edge or both than is given, and one just inside the true gap may be missed."], "on_the_method": {"known_error": "Twenty donors' levels were 0.13 eV from measured ones on average, but the eight deeper than 0.1 eV were 0.3 off and the worst 1.2."}}, "run_times": {"this_property": ["Our DFT code, r²SCAN single point (8 atoms, 128 k-points): 6 s on 4 vCPUs (Intel Xeon Platinum 8259CL).", "Our DFT code, HSE06 single point with band energies (8 atoms, 75 k-points, bands at 3 k-points): 19 s on 16 vCPUs (AMD EPYC).", "Our DFT code, r²SCAN single point with band energies (8 atoms, 245 k-points, bands at 4 k-points): 7 s on 4 vCPUs (AMD EPYC).", "Our DFT code, r²SCAN DFPT Γ-point phonons, permittivity and Born charges with their ground state (8 atoms, 128 k-points, further k-points of its own for the field's response): 12 s on 16 vCPUs (AMD EPYC).", "pydefect, finite-size charge corrections, 14 runs: 2 to 3 s each on 4 vCPUs, summing to 37 s.", "Its runs, timed or not, include those on the perfect crystal, and the semilocal search for the defect's structures."]}}